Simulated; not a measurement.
{"material": "amorphous SiO₂/largely crystalline HfO₂ with an oxide layer of 75% Al and 25% Nb", "family": "dipole layers between amorphous silica and largely crystalline hafnia", "design": {"dopant": "Nb", "codopant": "Al", "share": 75}, "added_cations_1e14_per_cm2": {"Al": 5.44, "Nb": 1.81}, "method": "Learned potentials made this structure. NEP89 quenched the two films, and PET-MAD relaxed them, and then, with every mass set to 25 u, melted the middle of the stack at 5000 K, held it at 3200 K for 4.5 ps, cooled it to 1400 K in 9 ps and then to 100 K, and relaxed it. r²SCAN at 500 eV (PAW, Γ point, dipole correction) then relaxed it for up to 12 steps, towards 0.12 eV/Å. Atoms tagged 0 stayed where the potentials put them, and those tagged 2 moved as one body. The undoped stacks' and crystalline oxides' values were calculated beforehand in the DFT code, with the same PAW files. A threshold shift is the vacuum step of a blank, which is the same stack with a layer of HfO₂, less this stack's.", "check_against_measurements": "This method missed its check: for six elements, differences between mean shifts were 0.32 V off, where 0.25 was allowed and predicting no change gives 0.44. That supports a large change's direction, and not its size. The other quantities are unchecked. Measured with Al alone, in other stacks: +40 mV for each 10¹⁴/cm² (Suarez-Segovia et al., IEEE Electron Device Letters), and +0.12 V for 0.56 nm of its oxide (Zheng et al., IEEE Transactions on Electron Devices, 2022). No measured shift was compared for Nb.", "limits": "There is no silicon channel, gate metal or fixed charge, and the layer was put at the interface by hand. The potentials have no explicit long-range electrostatics. PET-MAD's energies favour large dipoles more than r²SCAN's do, so it probably exaggerates differences between layers. The slab's free faces can set its gap. The melt's height is fixed by an assumed volume for each oxide, which the added thickness mostly repeats.", "note": "This is one small glass. Its step scatters from glass to glass by 0.6 to 1.2 V, depending on the layer, so only the mean of many is a prediction. A state's shares are as the DFT code divides it among the atoms, and another division would give other shares.", "zero_of_the_shifts": "The blank only adds HfO₂ to HfO₂, which should shift nothing, yet its vacuum step lies 0.26 ± 0.05 V from that of the stack with no layer, for an unknown cause. So the zero of these shifts is unsure by about that much, and those from the blank were mostly more negative than the measured ones.", "threshold_shift_of_all_cells_V": {"mean": 0.291, "standard_error": 0.074, "cells": 128, "mean_from_the_stack_with_no_layer": 0.556}, "r2SCAN": {"vacuum_step_hafnia_less_silica_eV": -0.804, "slab_gap_eV": 3.541, "highest_filled_state_shares": {"O": 0.94, "Si": 0.0, "Hf": 0.05, "Al": 0.0, "Nb": 0.0}, "lowest_empty_state_shares": {"O": 0.32, "Si": 0.01, "Hf": 0.18, "Al": 0.01, "Nb": 0.48}, "threshold_shift_V": -0.697, "largest_force_left_eV_per_angstrom": 0.118, "dopants": {"Al": {"effective_coordination_number": 4.26, "oxygen_bond_angstrom": 1.805, "share_of_its_oxygens_on_Si": 0.35, "share_of_its_oxygens_on_Hf": 0.65}, "Nb": {"effective_coordination_number": 4.63, "oxygen_bond_angstrom": 1.907, "share_of_its_oxygens_on_Si": 0.3, "share_of_its_oxygens_on_Hf": 0.7}}, "Si_O_Si_bridges": 42, "oxygens_on_one_Si": 12, "O_O_bonds": 0}, "structure_from_the_learned_potentials": {"cell_angstrom": [10.5, 10.5, 29.0], "elements": "O Si O O O O Si O O O Si O O O Si O O Si O Si O Si O O O Si O Si Si O Si Si O O O O Si O O O O O Si O O O O O Si Si Si Si O O O O O O O O Si O O Si Si Si O O Si O Si O O Hf O Hf Hf Hf Hf O Hf O Hf Hf O O Hf O Hf O Hf O Hf O O Hf O O O Hf O Hf O O O O O O O O O O Hf O O O O O O O O O O O Hf Hf Hf O Hf O O Hf O O O O Hf O Hf O Hf O O O Al Al Al Nb Nb O O Al O O O O O O Al O O O Al O O O", "tags": "0101000010011010010001010111010000100011110111101101010110111110100100111122112212211212121122221111122122211221212221111222122111121211122221211111111111111111111111", "positions_angstrom": [[2.121, 7.28, 5.321], [6.338, 9.112, 9.99], [10.264, 1.556, 8.056], [6.104, 4.669, 14.783], [2.691, 8.242, 7.811], [8.355, 8.876, 6.876], [4.831, 10.38, 6.205], [0.05, 10.174, 6.095], [4.441, 4.905, 13.101], [6.27, 8.581, 8.444], [0.687, 0.964, 6.833], [2.304, 9.113, 11.243], [1.33, 2.588, 10.1], [10.127, 7.461, 5.692], [1.725, 7.629, 11.408], [0.096, 8.623, 8.108], [5.405, 4.219, 6.471], [5.274, 4.435, 9.91], [1.073, 3.748, 7.661], [0.381, 2.865, 8.815], [3.674, 9.359, 5.626], [9.006, 3.89, 10.902], [3.021, 3.514, 5.798], [6.832, 0.221, 10.162], [0.8, 4.905, 5.337], [3.583, 5.708, 16.809], [4.094, 7.579, 19.348], [5.641, 5.887, 13.848], [0.868, 6.426, 5.905], [6.144, 5.3, 10.943], [1.425, 3.586, 6.086], [3.498, 0.993, 8.428], [4.831, 1.484, 5.731], [4.603, 10.494, 7.797], [5.799, 2.885, 9.871], [6.742, 6.724, 6.714], [9.913, 8.779, 6.646], [4.023, 2.496, 8.03], [3.436, 0.678, 10.023], [2.078, 4.048, 12.313], [5.987, 1.603, 12.26], [8.598, 5.44, 11.189], [6.857, 8.356, 6.958], [3.772, 4.48, 10.511], [2.848, 6.588, 11.954], [9.722, 3.813, 9.464], [7.225, 7.878, 10.74], [1.055, 6.288, 7.524], [3.281, 5.044, 11.937], [7.248, 6.371, 11.393], [1.317, 7.613, 8.414], [10.39, 7.748, 13.872], [0.813, 2.128, 5.683], [0.424, 7.566, 12.353], [2.126, 0.716, 7.575], [3.901, 10.498, 12.705], [1.36, 1.492, 12.491], [6.137, 9.443, 5.962], [8.006, 2.641, 10.972], [1.314, 7.131, 9.932], [3.653, 10.017, 11.2], [10.157, 3.489, 12.098], [3.574, 4.468, 15.788], [5.452, 5.758, 7.084], [6.621, 1.775, 10.815], [3.242, 7.932, 6.293], [4.287, 6.706, 6.478], [4.871, 9.06, 10.666], [4.372, 2.923, 6.486], [5.309, 5.519, 8.691], [1.205, 2.84, 11.689], [6.883, 6.48, 12.971], [4.019, 2.104, 19.771], [6.073, 2.256, 19.667], [2.533, 3.392, 21.658], [4.283, 4.806, 22.144], [2.568, 3.53, 19.402], [9.775, 3.17, 19.538], [4.283, 10.054, 22.157], [6.037, 5.918, 21.863], [5.827, 8.578, 19.454], [9.532, 3.389, 21.662], [0.783, 4.804, 22.144], [2.537, 6.55, 19.737], [0.719, 7.45, 19.277], [2.533, 0.666, 21.861], [9.252, 6.712, 19.21], [4.282, 8.68, 23.629], [7.274, 2.726, 16.184], [7.779, 3.431, 23.616], [5.822, 8.513, 15.7], [7.453, 7.192, 15.734], [9.534, 2.138, 23.245], [2.532, 8.64, 21.674], [4.279, 3.434, 23.614], [0.784, 10.052, 22.157], [6.422, 9.241, 17.559], [8.592, 4.851, 19.745], [8.261, 1.851, 19.522], [0.698, 1.66, 16.802], [3.841, 4.937, 20.149], [7.785, 4.804, 22.147], [0.782, 6.238, 23.674], [7.07, 6.897, 19.102], [4.284, 0.995, 23.674], [6.03, 3.394, 21.66], [6.03, 8.642, 21.674], [0.934, 4.796, 20.031], [5.969, 3.995, 19.041], [0.784, 0.994, 23.675], [0.786, 3.433, 23.614], [6.266, 10.014, 14.353], [2.533, 7.385, 23.253], [6.534, 1.616, 17.759], [7.788, 6.238, 23.677], [9.533, 0.661, 21.866], [6.035, 0.667, 21.863], [10.173, 0.263, 17.839], [10.077, 3.089, 17.555], [9.103, 8.697, 18.574], [0.985, 10.058, 20.108], [9.534, 5.916, 21.859], [9.531, 8.638, 21.672], [4.283, 6.24, 23.673], [8.101, 0.098, 18.233], [7.782, 10.052, 22.159], [6.033, 2.142, 23.244], [7.436, 4.611, 17.039], [2.61, 0.537, 19.42], [7.275, 10.011, 19.965], [4.316, 10.058, 19.982], [2.534, 2.143, 23.243], [1.94, 9.504, 17.838], [2.532, 5.919, 21.858], [2.844, 7.131, 16.426], [4.068, 9.498, 15.805], [8.224, 0.003, 14.306], [7.783, 0.993, 23.679], [9.535, 7.385, 23.253], [0.783, 8.68, 23.629], [6.035, 7.387, 23.254], [5.09, 6.148, 17.246], [7.778, 8.678, 23.63], [0.701, 2.534, 14.853], [5.059, 1.0, 13.627], [6.375, 5.465, 18.243], [0.315, 9.203, 18.742], [8.58, 5.744, 15.82], [2.351, 8.944, 16.063], [8.872, 1.505, 13.382], [4.946, 7.152, 14.524], [2.018, 1.482, 14.108], [2.609, 5.233, 18.061], [2.405, 1.88, 17.777], [8.356, 0.91, 16.076], [9.571, 6.179, 17.306], [9.256, 8.903, 13.939], [8.72, 3.823, 14.974], [4.593, 3.571, 14.69], [1.691, 0.275, 15.378], [1.086, 2.172, 19.856], [1.108, 8.231, 14.805], [9.759, 2.9, 13.894], [3.638, 2.171, 14.082], [5.848, 2.174, 14.957], [9.791, 6.336, 14.421]]}, "structure_after_r2SCAN": {"cell_angstrom": [10.5, 10.5, 29.0], "elements": "O Si O O O O Si O O O Si O O O Si O O Si O Si O Si O O O Si O Si Si O Si Si O O O O Si O O O O O Si O O O O O Si Si Si Si O O O O O O O O Si O O Si Si Si O O Si O Si O O Hf O Hf Hf Hf Hf O Hf O Hf Hf O O Hf O Hf O Hf O Hf O O Hf O O O Hf O Hf O O O O O O O O O O Hf O O O O O O O O O O O Hf Hf Hf O Hf O O Hf O O O O Hf O Hf O Hf O O O Al Al Al Nb Nb O O Al O O O O O O Al O O O Al O O O", "tags": "0101000010011010010001010111010000100011110111101101010110111110100100111122112212211212121122221111122122211221212221111222122111121211122221211111111111111111111111", "positions_angstrom": [[2.121, 7.28, 5.321], [6.366, 9.151, 9.982], [10.264, 1.556, 8.056], [6.121, 4.719, 14.809], [2.691, 8.242, 7.811], [8.355, 8.876, 6.876], [4.831, 10.38, 6.205], [0.05, 10.174, 6.095], [4.485, 4.987, 13.097], [6.27, 8.581, 8.444], [0.687, 0.964, 6.833], [2.35, 9.158, 11.234], [1.345, 2.626, 10.087], [10.127, 7.461, 5.692], [1.72, 7.7, 11.404], [0.096, 8.623, 8.108], [5.405, 4.219, 6.471], [5.282, 4.48, 9.939], [1.073, 3.748, 7.661], [0.381, 2.865, 8.815], [3.674, 9.359, 5.626], [9.026, 3.945, 10.849], [3.021, 3.514, 5.798], [6.862, 0.264, 10.132], [0.8, 4.905, 5.337], [3.631, 5.928, 16.741], [4.094, 7.82, 19.246], [5.708, 5.945, 13.853], [0.868, 6.426, 5.905], [6.18, 5.352, 10.937], [1.425, 3.586, 6.086], [3.498, 0.993, 8.428], [4.831, 1.484, 5.731], [4.603, 10.494, 7.797], [5.779, 2.924, 9.901], [6.742, 6.724, 6.714], [9.913, 8.779, 6.646], [4.023, 2.496, 8.03], [3.457, 0.711, 10.022], [2.117, 4.077, 12.32], [6.064, 1.631, 12.266], [8.639, 5.499, 11.121], [6.857, 8.356, 6.958], [3.784, 4.579, 10.532], [2.794, 6.641, 12.012], [9.724, 3.843, 9.407], [7.257, 7.928, 10.741], [1.055, 6.288, 7.524], [3.291, 5.119, 11.968], [7.293, 6.416, 11.381], [1.317, 7.613, 8.414], [10.489, 7.987, 13.836], [0.813, 2.128, 5.683], [0.366, 7.728, 12.275], [2.126, 0.716, 7.575], [3.958, 10.572, 12.694], [1.378, 1.547, 12.469], [6.137, 9.443, 5.962], [8.03, 2.696, 10.915], [1.344, 7.155, 9.933], [3.692, 10.064, 11.208], [10.194, 3.593, 12.036], [3.63, 4.656, 15.752], [5.452, 5.758, 7.084], [6.648, 1.814, 10.806], [3.242, 7.932, 6.293], [4.287, 6.706, 6.478], [4.908, 9.106, 10.667], [4.372, 2.923, 6.486], [5.309, 5.519, 8.691], [1.227, 2.896, 11.672], [6.98, 6.473, 12.972], [3.965, 2.361, 19.665], [6.015, 2.497, 19.557], [2.493, 3.633, 21.539], [4.244, 5.047, 22.024], [2.523, 3.782, 19.292], [9.708, 3.433, 19.427], [4.243, 10.294, 22.038], [5.998, 6.159, 21.744], [5.815, 8.827, 19.365], [9.492, 3.629, 21.543], [0.743, 5.045, 22.024], [2.528, 6.82, 19.648], [0.714, 7.72, 19.256], [2.493, 0.907, 21.742], [9.248, 6.991, 19.287], [4.242, 8.92, 23.51], [7.28, 3.017, 16.098], [7.74, 3.672, 23.497], [5.854, 8.636, 15.665], [7.545, 7.394, 15.696], [9.494, 2.378, 23.126], [2.493, 8.881, 21.554], [4.24, 3.675, 23.495], [0.744, 10.293, 22.038], [6.43, 9.471, 17.472], [8.479, 5.098, 19.681], [8.219, 2.1, 19.457], [0.638, 1.89, 16.73], [3.801, 5.186, 20.042], [7.745, 5.045, 22.028], [0.743, 6.479, 23.555], [7.065, 7.16, 19.068], [4.244, 1.236, 23.555], [5.991, 3.635, 21.54], [5.991, 8.882, 21.555], [0.859, 5.06, 19.911], [5.891, 4.223, 18.901], [0.744, 1.235, 23.556], [0.746, 3.674, 23.495], [6.336, 10.132, 14.331], [2.494, 7.626, 23.134], [6.545, 1.875, 17.659], [7.749, 6.479, 23.558], [9.493, 0.902, 21.747], [5.996, 0.907, 21.744], [10.159, 0.461, 17.743], [9.941, 3.295, 17.424], [9.09, 8.925, 18.539], [0.946, 10.328, 19.997], [9.495, 6.157, 21.74], [9.492, 8.878, 21.553], [4.244, 6.48, 23.554], [8.09, 0.347, 18.155], [7.742, 10.292, 22.04], [5.994, 2.383, 23.125], [7.491, 4.883, 16.995], [2.58, 0.774, 19.316], [7.257, 10.257, 19.874], [4.296, 10.318, 19.863], [2.494, 2.384, 23.124], [1.954, 9.699, 17.762], [2.492, 6.159, 21.739], [2.91, 7.356, 16.337], [4.121, 9.723, 15.686], [8.266, 0.226, 14.274], [7.744, 1.234, 23.56], [9.495, 7.625, 23.134], [0.744, 8.92, 23.51], [5.995, 7.628, 23.136], [5.143, 6.397, 17.169], [7.739, 8.919, 23.511], [0.718, 2.744, 14.777], [5.098, 1.07, 13.642], [6.424, 5.705, 18.209], [0.303, 9.431, 18.647], [8.728, 5.989, 15.864], [2.415, 9.168, 15.98], [8.865, 1.746, 13.351], [5.034, 7.252, 14.462], [2.014, 1.642, 14.088], [2.609, 5.488, 17.964], [2.356, 2.131, 17.673], [8.392, 1.182, 16.002], [9.641, 6.417, 17.388], [9.381, 9.161, 13.98], [8.768, 4.097, 14.914], [4.596, 3.659, 14.678], [1.671, 0.48, 15.37], [1.014, 2.445, 19.711], [1.337, 8.471, 14.57], [9.769, 3.128, 13.856], [3.652, 2.264, 14.062], [5.868, 2.276, 14.918], [9.945, 6.601, 14.482]]}, "run_times": ["melt and quench of 2 cells with the learned potential PET-MAD, 64 runs (166 atoms): 2,433 to 7,485 s each on 4 vCPUs (AMD EPYC, Intel Xeon).", "r²SCAN relaxation, 128 runs (166 atoms): 93 to 1,123 s each on 16 vCPUs (AMD EPYC, Intel Xeon).", "HSE06 single point, 4 runs (166 atoms): 483 to 681 s each on 16 vCPUs (AMD EPYC)."]}